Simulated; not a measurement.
{"formula": "C10H15N5O4", "space_group": "P2_1", "property": "spin–orbit splittings at the band edges", "method": {"name": "r²SCAN with spin–orbit coupling", "program": "dft", "known_error": "In our tests on 11 semiconductors with no atom heavier than tellurium, r²SCAN's split-off energies were typically 5% under the measured ones (in Carrier and Wei, arXiv:cond-mat/0403409), while its gaps are usually too narrow, and its spin splittings have had only one test against measurement (Sakano et al., arXiv:1205.3005)."}, "notes": ["The bands, and so the gap, were made self-consistent with spin–orbit coupling, with no atom moved.", "Coordinates of k are in the reciprocal axes of the conventional cell.", "The remaining notes are on the crystal's structure and ground state.", "In a crystal of molecules, the gap in r²SCAN+rVV10 was typically 35 to 45% narrower than by G₀W₀ in our tests."], "structure": {"cell": {"a": 4.603, "b": 7.717, "c": 15.845, "beta": 97.08}, "sites": [["C", "2a", 0.0157, 0, 0.1476], ["C", "2a", 0.0587, 0.1616, 0.3548], ["C", "2a", 0.0557, 0.3887, 0.6695], ["C", "2a", 0.0773, 0.4063, 0.1556], ["C", "2a", 0.137, 0.1144, 0.0825], ["C", "2a", 0.1906, 0.4538, 0.6022], ["C", "2a", 0.2449, 0.0182, 0.2257], ["C", "2a", 0.2575, 0.1301, 0.6608], ["C", "2a", 0.2809, 0.2597, 0.1385], ["C", "2a", 0.374, 0.3383, 0.5641], ["H", "2a", 0.0183, 0.3665, 0.8737], ["H", "2a", 0.0282, 0.9568, 0.9054], ["H", "2a", 0.0336, 0.6635, 0.9661], ["H", "2a", 0.0947, 0.8586, 0.8081], ["H", "2a", 0.1635, 0.2848, 0.347], ["H", "2a", 0.1186, 0.6116, 0.2334], ["H", "2a", 0.1935, 0.5506, 0.8378], ["H", "2a", 0.2906, -0.0026, 0.6828], ["H", "2a", 0.3461, 0.7861, 0.5222], ["H", "2a", 0.4013, 0.9105, 0.2327], ["H", "2a", 0.4074, 0.084, -0.0049], ["H", "2a", 0.4327, 0.6442, 0.1317], ["H", "2a", 0.4686, 0.3136, 0.1112], ["H", "2a", 0.4582, 0.81, 0.0735], ["H", "2a", 0.5104, 0.4967, 0.4709], ["O", "2a", 0.2463, 0.5364, 0.2021], ["O", "2a", 0.349, 0.0179, 0.0445], ["O", "2a", 0.3978, 0.1743, 0.2169], ["O", "2a", 0.4641, 0.1934, 0.9137], ["N", "2a", 0.0807, 0.2276, 0.7017], ["N", "2a", 0.1036, 0.0233, 0.3038], ["N", "2a", 0.1154, 0.6249, 0.5877], ["N", "2a", 0.4021, 0.1761, 0.5969], ["N", "2a", 0.4799, 0.8771, 0.5003]], "relaxed_in": "r²SCAN+rVV10", "starting_structure": "a measured one from the Crystallography Open Database"}, "values": {"r²SCAN_gap_without_the_coupling_eV": 3.5, "r²SCAN_gap_with_the_coupling_eV": 3.5, "valence_top_at": "near k = (0.49, 0, 0.27)", "conduction_bottom_at": "Γ", "valence_spin_splitting_meV": 0, "valence_spin_splitting_coefficient_α_eV_Å": "under 0.05", "conduction_spin_splitting_meV": 0, "conduction_spin_splitting_coefficient_α_eV_Å": "under 0.05"}, "ground_state": {"method": "r²SCAN+rVV10", "program": "dft", "energy_above_hull_meV_per_atom": 190, "magnetic_order": "none"}, "notes_on_the_results": {"notes": ["Without the coupling, neither edge is a threefold level that lies clear of the other bands, so no split-off energy is given.", "Spins at the valence edge: the band's two branches lie within 1 meV of each other. Near the zone-boundary point k = (0.5, 0, −0.5) they have no splitting that is linear in k, or one with a coefficient under 0.05 eV Å.", "Spins at the conduction edge: the band's two branches lie within 1 meV of each other. Near Γ they have no splitting that is linear in k, or one with a coefficient under 0.05 eV Å."]}, "run_times": {"this_property": ["r²SCAN single point, 2 runs (68 atoms): 11 s (16 k-points) and 30 s (72 k-points) on 16 vCPUs (Intel Xeon).", "r²SCAN single point with band energies, 3 runs (68 atoms, 16 k-points): from 12 s (bands at 20 k-points) to 36 s (bands at 52 k-points) on 16 vCPUs, summing to 70 s.", "r²SCAN+SOC single point with band energies (68 atoms, 16 k-points, with a search for the band edges over many further k-points): 5.6 min on 16 vCPUs (Intel Xeon).", "Together these used 2.0 vCPU-hours."]}}